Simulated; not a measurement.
{"formula": "MoO2Cl2", "space_group": "Pmm2", "property": "relaxed structure and formation energy", "method": {"name": "r²SCAN+rVV10", "program": "dft", "known_error": "On layered crystals in our tests, it missed measured formation enthalpies by 0.08 eV per atom and volumes by 1.9% on average. Its competing phases and elements may have used any of our builds. Put on one zero, their energies agreed within 0.13 meV per atom in nine of ten, but about one magnetic run in fifty ended in another state."}, "notes": ["A learned potential took the relaxation's first steps, and DFT finished it. No distortion of lower symmetry was looked for, except any that an order of spins or orbitals brings, so the crystal may be unstable against one.", "In our tests the cohesive energies of 22 transition metals missed by 0.4 eV per atom on average, and a compound carries its elements' errors in proportion.", "A label such as O1 counts that element's sites, in the structure's order.", "The formation energy is relative to bcc Mo, O₂ molecules and Cl₂ molecules.", "The gap in r²SCAN+rVV10 is typically 20 to 30% too narrow, by our tests."], "values": {"formation_energy_eV_per_atom": -1.619, "energy_above_hull_meV_per_atom": 40, "cohesive_energy_eV_per_atom": 4.48, "band_gap_eV": 1.75, "gap_is_direct": false, "least_direct_gap_eV": 1.77, "density_g_per_cm3": 2.78, "volume_Å3_per_atom": 23.74, "magnetic_order": "none", "dimensions_of_bonding": 2, "is_polar": true, "nearest_neighbours_Å": {"Mo–O": 1.69, "Mo–Cl": 2.3}, "neighbours": {"Mo": "4 O (1 at 1.69, 2 at 1.88 and 1 at 2.32 Å) and 2 Cl at 2.30 Å [MoO₄Cl₂ octahedron, uneven bonds, angles 80 to 100°]", "O1": "2 Mo at 1.69 and 2.32 Å (180° apart)", "O2": "2 Mo at 1.88 Å (162° apart)", "Cl": "1 Mo at 2.30 Å"}, "shortest_distances_of_other_pairs_Å": {"Mo–Mo": 3.71}, "lowest_mixture_of_other_formulas": [{"formula": "MoOCl4", "space_group": "I4", "share_of_atoms": 0.6, "formation_energy_eV_per_atom": -1.324, "structure_is_from": "our own calculations"}, {"formula": "MoO3", "space_group": "P2_1/c", "share_of_atoms": 0.4, "formation_energy_eV_per_atom": -2.094}], "energy_above_that_mixture_meV_per_atom": 14}, "measured": ["Measured on MoO2Cl2 (phase not stated): density 3.31 g/cm³ (290 K).", "Measured on MoO2Cl2 (phase not stated): formation enthalpy -171.4 kcal/mol, or -1.487 eV/atom (298 K).", "Measured on MoO2Cl2 (phase not stated): formation enthalpy -171.4 kcal/mol (298 K)."], "structure": {"cell": {"a": 3.706, "b": 7.973, "c": 4.017}, "sites": [["Mo", "1a", 0, 0, 0], ["O", "1a", 0, 0, 0.4217], ["O", "1c", 0.5, 0, 0.9257], ["Cl", "2g", 0, 0.2841, 0.8987]], "relaxed_in": "r²SCAN+rVV10", "before_relaxation": {"source": "a calculated one from the Alexandria database", "space_group": "Pmm2", "cell": {"a": 3.786, "b": 8.303, "c": 4.115}, "sites": [["Mo", "1a", 0, 0, 0], ["O", "1a", 0, 0, 0.4203], ["O", "1c", 0.5, 0, 0.934], ["Cl", "2g", 0, 0.2753, 0.8999]]}}, "notes_on_the_results": {"notes": ["The hull is built from a list of measured and predicted phases of these elements, in the same method. Most of those were relaxed by a learned potential and then loosely by DFT, which in a few left the potential's cell as it was. Where a further search of such a phase's structure and magnetic order ended lower and lowers the hull, that result counts.", "Through its 4 O and 2 Cl, Mo shares corners with 4 Mo (Mo–O–Mo 162 to 180°).", "The strongest bonds, judged by their lengths, form layers, and the shortest contact between those is Cl–Cl at 3.44 Å.", "The crystal lies 40 meV per atom above another structure of this formula, one built by analogy with a form of MoO₂Br₂, in space group Cc. That structure has a formation energy of −1.659 eV per atom and 20.8 Å³ per atom, and is listed with 10 atoms in its primitive cell. On its own mesh of k-points, that structure's gap is 2.4 eV in r²SCAN+rVV10.", "The MoO₃ in the mixture lies 24 meV per atom below a measured form, which is in space group Pnma (COD 9014987).", "No moments survive from a start with parallel spins.", "The band gap is indirect, from a point near k = (0.22, 0, 0.5) to the zone-boundary point k = (0, 0.5, 0). The least direct gap lies at the zone-boundary point k = (0, 0.5, 0.5). Here k is in the reciprocal axes of the conventional cell."]}, "run_times": {"relaxation_and_ground_state": ["The learned potential PET-MAD, first guess at the structure, which DFT may not use (5 atoms): 15 s on 4 vCPUs (AMD EPYC).", "r²SCAN+rVV10 single point (5 atoms, 72 k-points, spin-polarised): 9 s on 4 vCPUs (Intel Xeon).", "r²SCAN+rVV10 relaxation (5 atoms, 72 k-points, 7 steps): 12 s on 4 vCPUs (AMD EPYC).", "r²SCAN+rVV10 relaxation (5 atoms, 320 k-points, 5 steps): 7 s on 16 vCPUs (AMD EPYC).", "r²SCAN+rVV10 single point with band energies, 2 runs (5 atoms, 72 k-points): 7 s (bands at 33 k-points) and 23 s (bands at 121 k-points) on 4 vCPUs.", "Together these used 6.3 vCPU-minutes."]}}